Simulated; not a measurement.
{"material": "amorphous Si₅₈La₃₀Ca₁₂ oxide", "nominal_atomic_percent": {"Ca": 4.4, "La": 10.99, "O": 63.37, "Si": 21.25}, "how_its_cells_were_made": "The learned potential PET-MAD-S 1.6 cooled 6 melts of about 100 atoms (starting temperature 3800 to 4000 K) at 84 to 88 K/ps, with its pressure corrected to DFT's, to 45% of their starting temperature, and then to 300 K in a few ps. VASP, in r²SCAN+rVV10 without spin, then relaxed each glass's atoms and volume at 0 K. Springs kept the hot anions from pairing. So fast a quench leaves more disorder than a real glass has, and the composition may really crystallise or unmix.", "cell": "Number 2 of 6. One cell's values scatter about the glass's.", "atoms_in_the_cell": {"Ca": 5, "La": 10, "O": 62, "Si": 21}, "structure": {"method": "A learned potential's quench, last relaxed in r²SCAN+rVV10 by our DFT code.", "cubic_cell_side_angstrom": 11.021, "positions_angstrom": {"Ca": [[0.79, 7.1, 3.11], [1.46, 4.66, 5.65], [6.37, 6.98, 9.37], [9.41, 9.56, 0.11], [2.29, 2.05, 7.74]], "La": [[1.72, 1.84, 0.68], [1.4, 9.31, 5.95], [8.03, 3.27, 7.2], [8.77, 2.27, 0.08], [6.06, 5.03, 4.51], [5.28, 3.22, 0.95], [6.28, 9.02, 2.81], [3.54, 9.43, 10.69], [8.95, 7.62, 6.58], [2.68, 5.36, 9.9]], "O": [[4.19, 2.04, 10.33], [4.52, 5.97, 8.47], [2.0, 2.47, 5.44], [1.85, 4.94, 3.41], [10.01, 9.76, 6.83], [0.3, 9.59, 9.43], [8.88, 9.27, 2.22], [5.19, 5.45, 11.01], [0.0, 3.89, 7.23], [4.35, 5.43, 2.43], [6.61, 7.84, 7.21], [5.51, 10.28, 0.85], [8.29, 5.22, 5.39], [5.23, 7.28, 4.24], [10.81, 9.01, 4.1], [8.21, 8.38, 4.53], [2.13, 6.31, 1.19], [5.85, 0.07, 9.49], [0.63, 1.8, 3.19], [10.21, 3.76, 4.1], [1.22, 3.15, 9.57], [5.73, 4.3, 6.72], [3.96, 1.22, 2.7], [10.66, 6.22, 4.93], [7.69, 2.4, 4.99], [3.0, 4.18, 7.59], [2.91, 3.85, 1.06], [0.44, 7.63, 7.55], [4.78, 8.71, 8.89], [9.0, 1.85, 2.74], [5.6, 10.27, 6.77], [10.71, 0.69, 10.72], [4.24, 9.75, 3.5], [7.31, 8.88, 10.39], [10.21, 7.6, 9.97], [6.74, 6.4, 1.96], [3.0, 10.99, 6.83], [10.93, 5.28, 9.59], [1.96, 7.62, 9.75], [2.42, 7.63, 4.56], [6.63, 2.62, 9.6], [2.14, 0.38, 9.79], [4.8, 1.23, 5.25], [7.88, 0.23, 0.17], [9.48, 3.21, 9.18], [2.11, 0.02, 4.17], [2.4, 10.56, 1.55], [0.24, 0.76, 8.03], [9.08, 5.72, 2.84], [7.53, 3.96, 1.45], [5.39, 3.14, 3.39], [6.56, 0.77, 3.28], [8.82, 1.18, 7.16], [10.67, 3.23, 1.35], [8.77, 10.88, 4.34], [3.99, 8.29, 6.43], [8.77, 5.91, 0.21], [0.06, 0.67, 5.54], [3.88, 5.75, 5.75], [8.49, 6.05, 8.6], [4.79, 1.62, 7.77], [4.73, 7.84, 1.13]], "Si": [[10.95, 3.79, 8.82], [10.37, 2.75, 2.84], [9.54, 5.24, 4.36], [1.24, 1.34, 4.65], [0.58, 0.14, 9.48], [10.12, 0.34, 6.86], [9.54, 6.12, 9.81], [2.7, 5.12, 2.1], [6.64, 10.32, 10.71], [5.17, 6.35, 1.33], [3.89, 7.31, 5.13], [4.34, 5.0, 7.21], [9.27, 9.38, 3.78], [5.39, 1.61, 9.3], [3.18, 10.78, 2.94], [5.29, 8.77, 7.36], [0.56, 8.01, 9.09], [8.07, 5.46, 1.59], [8.03, 1.24, 3.95], [4.52, 0.43, 6.63], [5.19, 1.59, 3.75]]}}, "density": {"method": "The volume that VASP's r²SCAN+rVV10 gave after the learned potential's quench.", "known_error": "It was 4% from the measured density (root mean square) in 45 oxide glasses and dense films.", "g_per_cm3": 3.93}, "thermal_conductivity": {"method": "Calculated by the harmonic theory of Allen and Feldman, in r²SCAN+rVV10 without spin, by our plane-wave PAW DFT code. That relaxed the cell's atoms again at its volume, to 0.003 eV/Å, and found its force constants by perturbation theory, at 500 eV and Γ. They were interpolated to 4×4×4 wavevectors, with the long-ranged forces of the Born charges. A mode's diffusivity sums its couplings to the others by the heat flux, and we gave that sum's delta function a Gaussian's standard deviation of 1.3 meV, which is four spacings of the lower half of the modes. The modes have Bose–Einstein statistics, and the structure is frozen at every temperature. Anharmonicity, the long free paths of sound waves, any electrons' heat and a film's interfaces are left out.", "known_error": "It usually reads low, and it failed its check on films. For about 55 bulk oxide glasses at room temperature, it gave a median 0.8 of the measured value, and 0.65 to 1.1 for eight in ten. About a quarter of those were measured as diffusivities, which we multiplied by our own heat capacities. For 19 oxide and nitride films the median was 0.8 too, but that range was 0.5 to 1.6, and it predicted the changes between one laboratory's films no better than assuming none. In–Zn and In–Ga–Zn oxides read 0.45 to 0.75, and no oxide of Hf or Zr could be checked. Other temperatures are nearly unchecked, and the cold values can be much lower still, as Si₃N₄'s was at 100 K.", "at_300_k_w_per_m_k": 0.666, "along_x_y_and_z_at_300_k_w_per_m_k": [0.696, 0.664, 0.64], "by_temperature_w_per_m_k": {"100 K": 0.375, "150 K": 0.492, "200 K": 0.57, "250 K": 0.625, "300 K": 0.666, "400 K": 0.723, "500 K": 0.758, "600 K": 0.78}}, "dielectric_response": {"method": "Perturbation theory in r²SCAN+rVV10 by our DFT code, on a shifted 2×2×2 mesh, with the ions' part from the harmonic modes at Γ. One soft mode can dominate that part in a cell.", "known_error": "These weren't themselves checked against measurements. In 356 oxide cells both constants were a median 2% above those of a method in VASP, whose static constant erred by about 25% against measured oxides. That one was 1.6 to 1.8 times too high for five of nine films with much La or Zr, and only 0.4 to 0.6 of the four highest measured constants, those of Nb₂O₅, SrTa₂O₆, LaLuO₃ and a bismuth borate.", "electronic_dielectric_constant": 3.01, "static_dielectric_constant": 11.0, "mean_born_charges_e": {"Ca": 2.42, "La": 4.0, "O": -1.93, "Si": 3.21}}, "run_times": ["r²SCAN+rVV10 relaxation, perturbation theory with a field and Allen–Feldman sums in our DFT code (98 atoms): 526 s on 16 vCPUs (AMD EPYC)."]}